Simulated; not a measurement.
{"formula": "K2SrCr2O8", "space_group": "R-3m", "property": "band gap", "method": {"name": "HSE06, without phonons or spin–orbit coupling, but for the values that name the coupling", "program": "dft", "known_error": "We have no test on chromates, and in our tests on 35 oxides of other early transition metals with wide gaps, HSE06 lay 1.0 eV above the measured edge of absorption on average."}, "notes": ["The chromate ion also absorbs light below this gap, by an excitation within the ion, so the gap is no edge of absorption.", "Coordinates of k are in the reciprocal axes of the conventional cell."], "structure": {"cell": {"a": 5.641, "c": 21.055}, "sites": [["K", "6c", 0, 0, 0.1987], ["Sr", "3a", 0, 0, 0], ["Cr", "6c", 0, 0, 0.4011], ["O", "6c", 0, 0, 0.3238], ["O", "18h", 0.1591, 0.8409, 0.5735]], "relaxed_in": "r²SCAN", "starting_structure": "a calculated one from the Materials Cloud three-dimensional crystals database, as copied in the data set Massive Atomic Diversity"}, "values": {"band_gap_eV": 4.29, "gap_type": "indirect", "valence_top_at": "Γ", "conduction_bottom_at": "zone-boundary point k = (0.5, 0, 0.5)", "least_direct_gap_eV": 4.46, "least_direct_gap_at": "Γ", "band_gap_with_spin_orbit_eV": 4.29}, "ground_state": {"method": "r²SCAN", "program": "dft", "energy_above_hull_meV_per_atom": 0, "band_gap_eV": 3.14, "magnetic_order": "none"}, "notes_on_the_results": {"notes": ["Spin–orbit coupling doesn't change the gap in r²SCAN on this structure, and so is taken not to change HSE06's."]}, "run_times": {"this_property": ["HSE06 single point with band energies (13 atoms, 36 k-points, bands at 2 k-points): 33 s on 16 vCPUs (Intel Xeon).", "r²SCAN+SOC single point with band energies (13 atoms, 4×4×4 k-mesh, with a search for the band edges): 86 s on 16 vCPUs (Intel Xeon).", "Together these used 32 vCPU-minutes.", "Of these, the runs added for a study of the band edges with spin–orbit coupling used 23 vCPU-minutes."]}}